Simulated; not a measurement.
{"formula": "BaMg2Ag3", "space_group": "Cmcm", "property": "optical response and colour of a metal", "method": {"name": "r²SCAN", "program": "dft", "known_error": "In our tests on 21 metals, its reflectance near 633 nm missed the measured one by 4 percentage points in the median, but by 19 to 28 in copper, TiN and AuAl₂, and in an earlier test by 38 in VN."}, "notes": ["The spectrum is that of independent particles, without local fields or spin–orbit coupling. The free electrons' damping isn't calculated, but taken as 0.1 eV. The transitions between bands are smeared by 0.1 eV, and their lifetimes, which would smooth peaks and dips, are left out.", "A reflectance is a flat surface's at normal incidence, and the colour is that of its mirror reflection in daylight. They and ε are means over polarisations. The film is free-standing and has that mean ε, and the sunlight is AM1.5G. The sphere is far smaller than the wavelength, and a value for a range is a mean over photon energy.", "r²SCAN puts the filled d bands of Ag too high, so any transitions from them begin too low, in a true metal by some tenths of an eV.", "The lowest plasmon is taken as the first energy at which ε₁ rises through zero with an ε₂ under 2, or under 5 if that zero is sharp. The strongest peak of energy loss can lie far higher. Over 8 eV ε₁ often grazes zero, so the plasmon can be many eV wide, and another zero could have counted. Its energy hasn't been tested against measurement."], "structure": {"cell": {"a": 11.247, "b": 9.057, "c": 5.907}, "sites": [["Ba", "4c", 0, 0.1888, 0.25], ["Mg", "8e", 0.2909, 0, 0], ["Ag", "4c", 0, 0.5711, 0.25], ["Ag", "8g", 0.1878, 0.7734, 0.25]], "relaxed_in": "r²SCAN", "starting_structure": "a calculated one from the Alexandria database"}, "values": {"unscreened_plasma_energy_of_free_electrons_eV": 3.79, "least_unscreened_plasma_energy_over_polarisations_eV": 3.23, "polarisation_of_plasmon_and_onset": "along b", "lowest_plasmon_eV": 8.24, "interband_onset_eV": null, "reflectance_percent": {"450 nm": 66, "550 nm": 68, "633 nm": 72, "650 nm": 73}, "permittivity_at_633_nm": {"ε1": -12, "ε2": 10}, "interband_ε2": {"0.5 eV": 88, "0.75 eV": 66, "1 eV": 40, "1.25 eV": 34, "1.5 eV": 21, "2 eV": 10, "3 eV": 4.5, "5 eV": 3.4}, "plasmonic_quality_−ε1/ε2_at_633_nm": 1.1, "colour_CIELAB": {"L*": 86, "a*": 2, "b*": 2, "C*": 2}, "sunlight_absorbed_by_an_opaque_piece_percent": 27, "daylight_through_a_10_nm_film_percent": 37, "width_of_hyperbolic_range_eV": 0.0, "absorption_of_a_small_sphere_in_water_um2_per_um3": {"400 to 700 nm": 29, "700 to 1350 nm": 3.7}, "mean_interband_ε2_from_800_to_2500_nm": 47}, "ground_state": {"method": "r²SCAN", "program": "dft", "energy_above_hull_meV_per_atom": 24, "magnetic_order": "none"}, "notes_on_the_results": {"notes": ["The free electrons' plasma energy is 3.79 eV (3.2 along a, 4.2 along b and 3.9 along c). The plasmon is given for light polarised along b, where the crystal conducts best. With the transitions between bands, the lowest plasmon lies at 8.24 eV, where that polarisation's ε₁ rises through zero and ε₂, with the free electrons' part, is 1.0.", "Up to 8 eV, the mean ε₂ of the transitions between bands has a local peak of 3.4 at 5.1 eV. For light polarised along b, the ε₂ of the transitions between bands is already over 1 at 0.3 eV, the lowest energy that is looked at, so no onset is given. A clear window, in which it stays under 1 just above the plasmon, is looked for only where the plasmon lies under 5 eV.", "At 633 nm, by axis, ε is −8.6 + 14i along a, −14 + 7.5i along b and −13 + 9.3i along c. Depending on the polarisation, it reflects 63% along a, 79% along b and 75% along c, a contrast of 16 points.", "Between 0.5 and 5 eV, a small sphere of it in water absorbs with its most prominent peak at 3.93 eV, where its cross-section for each volume is 127 μm² per μm³ and ε is −2.7 + 2.8i for the polarisation that absorbs most. The sphere's plasmon needs ε₁ near −3.5 and a small ε₂.", "From 0.52 eV to 0.70 eV, ε₁ is negative for one polarisation and positive for another. But to count as hyperbolic it has to be larger in size than ε₂ in both, and no such range is 0.05 eV wide. Within that stretch it comes nearest at 0.60 eV, where ε is 6.4 + 71i along a, −68 + 87i along b and −33 + 97i along c."]}, "run_times": {"this_property": ["r²SCAN single point with independent-particle optics (12 atoms, 200 k-points, 100-point k-mesh for the optics, 183 bands, k·p interpolation between the k-points): 2.2 min on 4 vCPUs (AMD EPYC)."]}}